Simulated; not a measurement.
{"material": "Hf(0001) on Ti₂N(101) (anti-rutile structure)", "family": "metal films on conducting carbides and nitrides", "design": {"metal": "Hf(0001)", "substrate": "Ti2N(101)"}, "interface": "Hf(0001) on Ti₂N(101) (anti-rutile structure)", "metal_structure": "hcp", "model": "A clean film on a clean face, at 0 K. It is strained to a common cell with at least six of its atoms to a layer, and never to a smaller one or a multiple of that, even where the two lattices match, so it usually meets the face at many different sites. The work of adhesion is the work to part them, or twice the metal's surface energy if that is less. The contact angle follows from it by the Young–Dupré equation.", "method": "r²SCAN+rVV10 with PAW at 450 eV, in the DFT code. The learned potential PET-MAD searched for the face's reconstruction and the film's placing, and DFT relaxed the lowest that it found, with the ceramic's lower half held and the film's outer layers rigid. There is no dipole correction. Each material's crystal and surface energy, and an insulator's band edges, were calculated once beforehand, and aren't among this design's timed runs.", "check_against_measurements": {"summary": "The work of adhesion was compared with published wetting, mostly read at second hand (Samsonov 1980, Xiao 1996, Nicholas 1998, Frage 2002, and others). Nearly all is of liquid drops, whose works were divided by 0.78, the median ratio of the liquids' measured tensions to the calculated surface energies. Only six pairs on these crystals were scored, too few for a verdict. Changes between Ag, Cu, Co and Ni on TiN were 0.89 J/m² off, against 1.68 for predicting none. The one change of substrate was 2.7 J/m² off, against a single doubtful angle for Co on ZrN, so the least change is supported only for a change of metal. On TiN and TiC, Ag, Cu, Co and Sn came out 0.5 to 1.2 J/m² too high. Pairs that reacted in the laboratory or were disputed were left out, though some are allowed here, such as Co on TiC. The angle was not scored, and the height is unchecked. Those six are all on the rock salt structure. Two that were found later, Cu on Mo₂C and Ag on Ti₂SnC, were missed by 0.1 and 0.2 J/m². The second was calculated to wet fully, so its value is just twice silver's surface energy. The other structures are unchecked, as are films of Sb, Bi and compounds.", "properties": {"work of adhesion": {"bar": "missed, with an error in a change of 1.30 J/m² where at most 0.45 was allowed, on 4 independent changes where 8 were needed", "least_change_taken_as_resolved": "1.5 J/m²"}}}, "caution": "Some of these results are doubtful; see the notes after them.", "work_of_adhesion_J_per_m2": 3.95, "work_to_part_J_per_m2": 3.95, "work_to_part_before_sides_relax_J_per_m2": 5.67, "work_to_part_by_PET_MAD_J_per_m2": 3.51, "given_back_as_sides_relax_J_per_m2": {"film": 1.48, "ceramic": 0.24}, "contact_angle_degrees": 34, "metal_surface_energy_J_per_m2": 2.17, "ceramic_surface_energy_mean_of_both_faces_J_per_m2": 2.99, "first_layer_above_highest_ceramic_atom_angstrom": 1.65, "first_layer_to_nearest_ceramic_atom": {"Hf–Ti": {"least_angstrom": 2.8, "mean_angstrom": 2.88, "film_atoms": 6, "film_atoms_near_the_least": 6, "near_means_within_angstrom": 0.35}, "Hf–N": {"least_angstrom": 2.21, "mean_angstrom": 2.71, "film_atoms": 6, "film_atoms_near_the_least": 4, "near_means_within_angstrom": 0.35}}, "in_the_top_angstrom_of_a_cell_of_the_bare_face": "2 Ti and 2 N", "area_angstrom2": 56.9, "film_principal_strains": [0.0468, 0.0306], "angle_as_laid_between_film_shortest_in_plane_bond_and_face_shortest_repeat_degrees": 0.0, "k_mesh": [5, 3, 1], "crystals": ["Ti₂N is indexed in P42/mnm, with a = 4.925 Å, c = 3.019 Å, as DFT relaxed it. It started from the Crystallography Open Database's entry 1100031, which PET-MAD relaxed first."], "structure_relaxed_by_PET_MAD": {"cell_angstrom": [[-5.776, 0.0, 0.0], [0.0, -9.85, 0.0], [0.0, 0.0, 29.143]], "elements": ["Ti", "Ti", "Ti", "Ti", "N", "N", "N", "N", "Ti", "Ti", "Ti", "Ti", "Ti", "Ti", "Ti", "Ti", "N", "N", "N", "N", "Ti", "Ti", "Ti", "Ti", "Ti", "Ti", "Ti", "Ti", "N", "N", "N", "N", "Ti", "Ti", "Ti", "Ti", "Ti", "Ti", "Ti", "Ti", "N", "N", "N", "N", "Ti", "Ti", "Ti", "Ti", "Hf", "Hf", "Hf", "Hf", "Hf", "Hf", "Hf", "Hf", "Hf", "Hf", "Hf", "Hf", "Hf", "Hf", "Hf", "Hf", "Hf", "Hf", "Hf", "Hf", "Hf", "Hf", "Hf", "Hf"], "positions_angstrom": [[-4.244, -1.518, 5.503], [-4.244, -6.443, 5.503], [-1.361, -0.95, 5.5], [-1.361, -5.875, 5.5], [-0.214, -2.518, 5.941], [-0.214, -7.443, 5.941], [-3.103, -4.868, 5.941], [-3.103, -9.793, 5.941], [-1.957, -3.369, 6.743], [-1.957, -8.294, 6.743], [-4.846, -4.019, 6.745], [-4.846, -8.944, 6.745], [-0.134, -1.486, 7.863], [-0.134, -6.412, 7.863], [-3.022, -0.977, 7.863], [-3.022, -5.902, 7.863], [-1.834, -2.47, 8.602], [-1.834, -7.395, 8.602], [-4.722, -4.918, 8.602], [-4.722, -9.843, 8.602], [-3.486, -3.463, 9.362], [-3.486, -8.388, 9.362], [-0.598, -3.924, 9.362], [-0.598, -8.849, 9.362], [-1.766, -1.467, 10.428], [-1.76, -6.392, 10.402], [-4.655, -0.994, 10.428], [-4.649, -5.92, 10.402], [-3.414, -2.448, 11.195], [-3.403, -7.39, 11.167], [-0.515, -4.92, 11.166], [-0.526, -0.011, 11.194], [-5.062, -3.444, 11.953], [-5.051, -8.392, 11.928], [-2.163, -3.92, 11.931], [-2.173, -8.865, 11.956], [-3.349, -1.452, 13.049], [-3.342, -6.396, 12.976], [-0.462, -1.007, 13.049], [-0.453, -5.914, 12.976], [-5.014, -2.46, 13.822], [-4.981, -7.305, 13.744], [-2.091, -5.006, 13.744], [-2.127, 0.002, 13.824], [-0.858, -3.587, 14.518], [-0.806, -8.367, 14.353], [-3.695, -3.944, 14.348], [-3.746, -8.722, 14.518], [-5.647, -8.722, 16.899], [-7.854, -6.246, 15.742], [-4.893, -11.462, 15.888], [-7.783, -10.7, 15.888], [-4.967, -15.91, 15.75], [-8.542, -13.443, 16.897], [-6.55, -10.612, 18.757], [-8.649, -8.595, 18.05], [-5.765, -13.562, 18.054], [-9.438, -11.544, 18.753], [-6.517, -6.626, 18.709], [-9.407, -15.532, 18.712], [-5.486, -8.616, 21.129], [-8.374, -6.975, 21.129], [-5.486, -11.9, 21.129], [-8.374, -10.258, 21.129], [-5.486, -15.183, 21.129], [-8.374, -13.542, 21.129], [-6.448, -10.258, 23.643], [-9.336, -8.616, 23.643], [-6.448, -13.541, 23.643], [-9.336, -11.9, 23.643], [-6.448, -6.975, 23.643], [-9.336, -15.183, 23.643]]}, "structure_relaxed_by_DFT": {"cell_angstrom": [[-5.776, 0.0, 0.0], [0.0, -9.85, 0.0], [0.0, 0.0, 29.143]], "elements": ["Ti", "Ti", "Ti", "Ti", "N", "N", "N", "N", "Ti", "Ti", "Ti", "Ti", "Ti", "Ti", "Ti", "Ti", "N", "N", "N", "N", "Ti", "Ti", "Ti", "Ti", "Ti", "Ti", "Ti", "Ti", "N", "N", "N", "N", "Ti", "Ti", "Ti", "Ti", "Ti", "Ti", "Ti", "Ti", "N", "N", "N", "N", "Ti", "Ti", "Ti", "Ti", "Hf", "Hf", "Hf", "Hf", "Hf", "Hf", "Hf", "Hf", "Hf", "Hf", "Hf", "Hf", "Hf", "Hf", "Hf", "Hf", "Hf", "Hf", "Hf", "Hf", "Hf", "Hf", "Hf", "Hf"], "positions_angstrom": [[-4.244, -1.518, 5.503], [-4.244, -6.443, 5.503], [-1.361, -0.95, 5.5], [-1.361, -5.875, 5.5], [-0.214, -2.518, 5.941], [-0.214, -7.443, 5.941], [-3.103, -4.868, 5.941], [-3.103, -9.793, 5.941], [-1.957, -3.369, 6.743], [-1.957, -8.294, 6.743], [-4.846, -4.019, 6.745], [-4.846, -8.944, 6.745], [-0.134, -1.486, 7.863], [-0.134, -6.412, 7.863], [-3.022, -0.977, 7.863], [-3.022, -5.902, 7.863], [-1.834, -2.47, 8.602], [-1.834, -7.395, 8.602], [-4.722, -4.918, 8.602], [-4.722, -9.843, 8.602], [-3.486, -3.463, 9.362], [-3.486, -8.388, 9.362], [-0.598, -3.924, 9.362], [-0.598, -8.849, 9.362], [-1.773, -1.461, 10.42], [-1.766, -6.384, 10.407], [-4.662, -1.002, 10.42], [-4.654, -5.929, 10.407], [-3.419, -2.457, 11.181], [-3.411, -7.392, 11.165], [-0.523, -4.921, 11.165], [-0.531, -0.006, 11.181], [-5.066, -3.454, 11.944], [-5.056, -8.396, 11.935], [-2.168, -3.918, 11.935], [-2.178, -8.859, 11.944], [-3.367, -1.451, 13.017], [-3.345, -6.391, 12.992], [-0.479, -1.012, 13.017], [-0.457, -5.923, 12.992], [-5.012, -2.46, 13.782], [-4.97, -7.341, 13.739], [-2.082, -4.972, 13.739], [-2.124, -0.004, 13.782], [-0.874, -3.542, 14.516], [-0.82, -8.38, 14.362], [-3.708, -3.934, 14.362], [-3.763, -8.772, 14.516], [-5.751, -8.745, 17.009], [-7.795, -6.102, 15.702], [-4.911, -11.386, 15.784], [-7.799, -10.778, 15.783], [-4.907, -16.061, 15.702], [-8.639, -13.419, 17.009], [-6.923, -10.723, 18.707], [-8.731, -8.576, 17.832], [-5.843, -13.589, 17.834], [-9.811, -11.442, 18.707], [-6.846, -6.565, 18.681], [-9.734, -15.6, 18.68], [-5.824, -8.62, 21.075], [-8.712, -6.978, 21.075], [-5.824, -11.903, 21.075], [-8.712, -10.262, 21.075], [-5.824, -15.186, 21.075], [-8.712, -13.545, 21.075], [-6.786, -10.261, 23.589], [-9.675, -8.62, 23.589], [-6.786, -13.545, 23.589], [-9.675, -11.903, 23.589], [-6.786, -6.978, 23.589], [-9.675, -15.186, 23.589]]}, "notes_on_the_results": {"known_limit": "The work to part is the strained film's, while the metal's surface energy is the unstrained one. The contact angle, the cap on the work of adhesion and any interface energy therefore mix the two, and may be biased where the strain changes the film's area by over 5%, as it does in this cell. The size of that bias wasn't calculated. ", "warnings": ["The first layer's atoms have moved sideways against one another by 0.7 Å in rms, so that layer has turned or rearranged under the rest of the film, and the results are for that structure. In PET-MAD this placing takes 3.51 J/m² to part, against a median of 3.51 for all 16.", "The ceramic's top, from which the height is taken, is at its highest Ti, and 0.26 Å above the bare face's. Of the atoms in its outer 1 Å, 4 of 4 Ti have risen by 0.11 to 0.26 Å. The rest have kept their heights within 0.1 Å."]}, "run_times": ["search of a film's placings with PET-MAD (72 atoms): 64 s on 16 vCPUs (AMD EPYC).", "r²SCAN+rVV10 relaxation of a slab, 5 runs (24 to 72 atoms): 59 to 2,128 s each on 16 vCPUs (Intel Xeon)."]}